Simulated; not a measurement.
{"material": "amorphous Sn₅₆Mg₂₃Zn₁₆W₅ oxide", "family": "amorphous oxide semiconductors", "design": {"base": "Sn", "second": "Mg", "second_percent": 23, "third": "Zn", "third_percent": 16, "fourth": "W", "fourth_percent": 5}, "nominal_atomic_percent": {"Mg": 8.65, "O": 62.41, "Sn": 21.05, "W": 1.88, "Zn": 6.02}, "method": "One cell of this glass, which learned potentials quenched from the melt and DFT then relaxed. One cell's values scatter about the glass's. Springs kept the hot anions from pairing. So fast a quench leaves more disorder than a real glass has, and the composition may really crystallise or unmix. VASP then calculated the cells in r²SCAN+rVV10 at one k-point, without spin. A learned potential proposes how the ions follow a strain or a field, and directions in which it slides are pinned. That can leave one cell's modulus a fifth too high. The moduli are Voigt's averages, an upper bound. Neighbours are counted within 1.32 times the cation's usual distance to its three nearest anions, and their means are over the cations. The mean bond length averages each kind of bond's median. The formation energy is from the elements' crystals and molecules, with no correction. The electrons' responses are plain r²SCAN's. The spectrum is of independent electrons on a finer mesh, with the empty bands raised by HSE06's shift. Tauc's line is fitted where α is 30,000 to 200,000 per cm, and no gap is given where it ends well below the cells' lowest transitions. The index is at 633 nm, from ε∞ in a finite field, with that spectrum's dispersion.", "check_against_measurements": {"summary": "Against measurements on dense films and bulk glasses of oxides and oxynitrides, this method's mean error, and its root-mean-square error in a change, were: density 1% low and 5% (45 cases); Young's modulus 18% low and 21% (29 cases); index 1% high and 3% (34 cases); dielectric constant κ 3% low and 37% (76 cases); Tauc gap 13% low and 23% (31 cases, and 1 with no value). Over amorphous materials of all sorts, they were 1% high and 2% for 50 bond lengths, and 1% high and 13% for 53 coordination numbers. No formation energy or thermal conductivity was compared.", "properties": {"density": {"bar": "met", "least_change_taken_as_resolved": "12%"}, "Young's modulus": {"bar": "missed, with an error in a change of 21% (23% among films), against a bar of 11% and 64% for predicting no change", "least_change_taken_as_resolved": "26%"}, "refractive index": {"bar": "missed, with an error in a change of 4.1% among films, against a bar of 3.5% and 19% for predicting no change", "least_change_taken_as_resolved": "7%"}, "dielectric constant κ": {"bar": "missed, with an error in a change of 37% (45% among films), against a bar of 15% and 90% for predicting no change", "least_change_taken_as_resolved": "57%"}, "mean bond length": {"bar": "missed, with an error in a change of 2.7% among films, against a bar of 2% and 22% for predicting no change", "least_change_taken_as_resolved": "4%"}, "mean coordination number": {"bar": "missed, with an error in a change of 13% (15% among films), against a bar of 10% and 69% for predicting no change", "least_change_taken_as_resolved": "17%"}}}, "atoms_in_the_cell": {"Mg": 8, "O": 62, "Sn": 21, "W": 2, "Zn": 6}, "density_g_per_cm3": 5.972, "youngs_modulus_gpa": 118.488, "mean_coordination": 5.432, "mean_bond_length_angstrom": 2.037, "formation_energy_ev_per_atom": -1.956, "bulk_modulus_gpa": 111.236, "shear_modulus_gpa": 44.798, "failures": [], "structure_from_the_learned_potential": {"cubic_cell_side_angstrom": 10.726, "positions_angstrom": {"Mg": [[3.172, 7.297, 5.033], [3.361, 5.123, 8.338], [7.701, 1.143, 4.187], [7.268, 9.436, 9.025], [10.429, 4.445, 8.306], [1.235, 7.282, 7.189], [9.641, 9.951, 6.946], [1.179, 2.101, 8.178]], "O": [[4.687, 3.502, 8.063], [9.976, 2.58, 7.723], [1.86, 10.658, 0.605], [9.421, 2.096, 4.468], [6.168, 5.278, 0.245], [1.633, 4.031, 8.012], [6.039, 5.18, 5.27], [4.881, 6.462, 7.646], [3.712, 5.206, 10.317], [2.641, 8.669, 6.662], [1.429, 1.984, 6.054], [10.565, 6.555, 8.418], [8.813, 5.066, 9.313], [10.484, 7.936, 5.843], [0.584, 1.863, 10.105], [4.676, 2.205, 2.873], [4.97, 0.239, 10.495], [3.979, 0.109, 5.56], [10.52, 8.61, 10.391], [6.106, 7.162, 2.462], [3.14, 5.825, 3.572], [8.162, 2.237, 10.093], [2.264, 6.003, 6.167], [2.407, 6.864, 8.75], [8.758, 8.416, 7.749], [6.237, 10.39, 4.21], [8.575, 7.021, 1.145], [10.307, 4.855, 6.082], [9.47, 9.335, 3.066], [5.059, 4.576, 2.331], [1.439, 3.678, 4.048], [7.987, 6.03, 6.943], [4.605, 9.876, 2.148], [3.346, 2.527, 10.511], [4.943, 7.936, 4.995], [0.616, 10.571, 7.868], [8.096, 0.318, 6.311], [3.014, 1.209, 8.017], [2.927, 9.541, 9.221], [8.797, 3.948, 1.238], [2.106, 8.307, 3.634], [7.27, 9.294, 0.484], [2.282, 1.07, 3.105], [3.734, 3.623, 5.482], [7.685, 7.662, 4.995], [0.151, 2.212, 2.133], [10.661, 6.701, 3.437], [4.908, 8.135, 10.278], [9.78, 0.107, 0.774], [8.456, 5.23, 3.674], [7.601, 1.223, 2.188], [5.718, 2.91, 10.531], [8.96, 10.637, 8.889], [5.874, 8.996, 7.432], [6.072, 1.869, 5.316], [7.535, 3.29, 7.124], [2.736, 3.75, 1.652], [6.22, 0.882, 8.149], [2.469, 7.85, 0.883], [0.634, 10.506, 5.134], [0.63, 5.848, 1.022], [7.334, 7.37, 9.468]], "Sn": [[0.631, 1.742, 4.152], [5.654, 3.513, 6.331], [1.856, 1.918, 1.05], [1.716, 4.134, 5.994], [0.251, 10.55, 9.874], [9.141, 8.975, 1.144], [0.293, 8.817, 4.121], [1.91, 6.684, 2.36], [9.117, 1.965, 1.128], [6.166, 7.034, 6.214], [9.274, 6.382, 5.146], [6.418, 7.235, 0.544], [4.249, 0.462, 3.605], [2.258, 10.672, 6.645], [6.04, 10.725, 6.254], [9.607, 5.546, 2.012], [4.597, 1.705, 9.134], [8.235, 1.654, 8.167], [3.96, 8.116, 8.355], [3.573, 9.53, 0.401], [3.518, 3.794, 3.508]], "W": [[4.503, 4.039, 0.605], [8.722, 6.744, 8.455]], "Zn": [[6.2, 8.582, 3.65], [1.208, 7.188, 10.199], [7.521, 4.069, 10.356], [6.302, 0.325, 1.129], [6.484, 5.488, 3.366], [9.163, 3.234, 5.968]]}}, "structure_relaxed_by_dft": {"cubic_cell_side_angstrom": 10.727, "positions_angstrom": {"Mg": [[3.18, 7.297, 5.024], [3.371, 5.113, 8.354], [7.693, 1.153, 4.194], [7.253, 9.451, 9.041], [10.433, 4.447, 8.313], [1.24, 7.28, 7.186], [9.648, 9.969, 6.937], [1.175, 2.106, 8.177]], "O": [[4.682, 3.503, 8.069], [9.974, 2.583, 7.728], [1.87, 10.668, 0.574], [9.424, 2.088, 4.475], [6.155, 5.279, 0.239], [1.632, 4.039, 8.016], [6.061, 5.173, 5.27], [4.899, 6.444, 7.645], [3.687, 5.21, 10.344], [2.644, 8.663, 6.647], [1.433, 1.98, 6.058], [10.587, 6.559, 8.436], [8.824, 5.078, 9.32], [10.491, 7.928, 5.846], [0.578, 1.877, 10.104], [4.65, 2.205, 2.89], [4.99, 0.222, 10.476], [3.977, 0.114, 5.576], [10.517, 8.607, 10.399], [6.091, 7.168, 2.46], [3.142, 5.836, 3.556], [8.16, 2.236, 10.097], [2.245, 6.009, 6.139], [2.429, 6.858, 8.736], [8.788, 8.428, 7.749], [6.232, 10.396, 4.209], [8.574, 7.015, 1.149], [10.303, 4.853, 6.08], [9.486, 9.335, 3.069], [5.068, 4.565, 2.34], [1.439, 3.668, 4.045], [7.998, 6.046, 6.954], [4.607, 9.901, 2.131], [3.362, 2.515, 10.539], [4.96, 7.93, 5.001], [0.614, 10.567, 7.879], [8.091, 0.318, 6.311], [3.014, 1.223, 8.027], [2.951, 9.553, 9.184], [8.807, 3.955, 1.222], [2.113, 8.316, 3.626], [7.266, 9.292, 0.504], [2.267, 1.04, 3.107], [3.737, 3.638, 5.491], [7.696, 7.657, 4.971], [0.138, 2.201, 2.136], [10.665, 6.702, 3.434], [4.906, 8.127, 10.274], [9.764, 0.11, 0.778], [8.464, 5.22, 3.675], [7.586, 1.229, 2.203], [5.717, 2.918, 10.519], [8.953, 10.639, 8.891], [5.889, 8.995, 7.434], [6.068, 1.872, 5.322], [7.531, 3.297, 7.131], [2.729, 3.747, 1.657], [6.216, 0.888, 8.142], [2.463, 7.87, 0.867], [0.628, 10.504, 5.147], [0.633, 5.854, 1.014], [7.33, 7.38, 9.47]], "Sn": [[0.631, 1.731, 4.159], [5.652, 3.517, 6.338], [1.839, 1.919, 1.049], [1.71, 4.134, 5.995], [0.23, 10.559, 9.878], [9.14, 8.973, 1.153], [0.301, 8.815, 4.133], [1.916, 6.701, 2.343], [9.096, 1.968, 1.137], [6.189, 7.024, 6.215], [9.281, 6.376, 5.144], [6.416, 7.237, 0.543], [4.233, 0.456, 3.614], [2.264, 10.666, 6.673], [6.04, 10.724, 6.254], [9.613, 5.544, 2.013], [4.604, 1.703, 9.141], [8.23, 1.659, 8.171], [3.978, 8.106, 8.341], [3.581, 9.535, 0.374], [3.514, 3.807, 3.519]], "W": [[4.498, 4.037, 0.613], [8.737, 6.764, 8.473]], "Zn": [[6.227, 8.581, 3.656], [1.204, 7.168, 10.176], [7.515, 4.074, 10.338], [6.278, 0.303, 1.168], [6.491, 5.489, 3.358], [9.152, 3.24, 5.969]]}}, "run_times": ["melt and quench on the learned potential PET-MAD-S 1.6, 6 runs (99 to 101 atoms): 2,623 to 4,063 s each on 16 vCPUs (AMD EPYC, Intel Xeon).", "r²SCAN+rVV10 relaxation in VASP, 6 runs (99 to 101 atoms): 563 to 2,905 s each on 16 vCPUs (AMD EPYC, Intel Xeon).", "r²SCAN response to a field in VASP, 4 runs (99 to 101 atoms): 1,202 to 4,353 s each on 16 vCPUs (AMD EPYC, Intel Xeon).", "r²SCAN+rVV10 force constants in VASP, 4 runs (99 to 101 atoms): 1,181 to 1,448 s each on 16 vCPUs (AMD EPYC, Intel Xeon).", "r²SCAN+rVV10 elastic constants in VASP, 6 runs (99 to 101 atoms): 1,947 to 3,152 s each on 16 vCPUs (AMD EPYC, Intel Xeon).", "HSE06 levels in VASP, 4 runs (99 to 101 atoms): 204 to 375 s each on 16 vCPUs (AMD EPYC, Intel Xeon).", "r²SCAN optical spectrum in VASP, 4 runs (99 to 101 atoms): 1,204 to 2,217 s each on 16 vCPUs (AMD EPYC, Intel Xeon)."]}